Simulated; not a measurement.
{"formula": "Ca2Ir2O7", "space_group": "Fd-3m", "property": "core-level shift in X-ray photoemission", "of": {"line": "Ir 4f", "reference": "iridium, in space group 225"}, "method": {"name": "r²SCAN without spin–orbit coupling, with a core electron lifted to the Fermi level on one atom in a supercell of 88 atoms, and the valence electrons relaxed (ΔSCF). Our own script subtracts the reference crystal's result", "program": "VASP 6.6.1", "known_error": "Our only tests on magnets were ten lines of Fe, Co, Ni, NiO, Co₃Sn₂S₂, CuBi₂O₄ and VN (to which r²SCAN gives moments), of which divalent Cu's lay 1.5 eV below the measured one, and the others from 0.7 below to 0.4 above, while in ionic oxides without moments most lines were about 1 eV too high."}, "notes": ["A positive shift is a higher binding energy than the reference's. The initial-state part is from the level's depth in the ground state, and the screening part is positive where the hole is screened less well than in the reference. Satellites, vibrations and surfaces are left out.", "The level's depth is from the crystal's own cell, and the screening part from two runs of the supercell with the same settings, with the hole and without. There the hole's atom is a species of its own, and the others may have softer PAW files.", "The reference was calculated at its measured structure.", "The remaining notes are on the crystal's structure and ground state.", "Without a U, r²SCAN can turn an insulating oxide or halide with moments into a metal.", "r²SCAN can give a metal moments that are too large, or that the real one lacks, and can choose the wrong order."], "caution": "Some of these results are doubtful; see the notes after them.", "values": {"binding_energy_from_the_fermi_level_eV": 61.6, "binding_energy_shift_eV": 0.8, "initial_state_part_eV": 1.02, "screening_part_eV": -0.21, "counted_from": "the Fermi level", "reference_counted_from": "the Fermi level"}, "structure": {"origin_choice": 2, "cell": {"a": 10.189}, "sites": [["Ca", "16c", 0, 0, 0], ["Ir", "16d", 0.5, 0.5, 0.5], ["O", "8a", 0.125, 0.125, 0.125], ["O", "48f", 0.4279, 0.125, 0.125]], "relaxed_in": "r²SCAN", "starting_structure": "a calculated one from the Alexandria database"}, "ground_state": {"method": "r²SCAN", "program": "our DFT code", "energy_above_hull_meV_per_atom": 0, "magnetic_order": "ferromagnetic"}, "notes_on_the_results": {"notes": ["The spins were started in the crystal's ferromagnetic order. The reference, iridium, is calculated with no moments allowed, so any shift includes what the moments themselves do.", "A magnetic oxide or halide that has no gap here may be a false metal, whose orbitals can rearrange throughout the supercell once the hole lowers the symmetry, and so make the hole too cheap. A cell of 22 atoms gives the same cost within 0.1 eV, which shows no sign of such a rearrangement. It doesn't tell whether the real crystal has a gap.", "The remaining notes are on the crystal's structure and ground state.", "The moments vanish in a run with spin–orbit coupling, so the magnetic order that is given may exist only without it."]}, "run_times": {"this_property": ["VASP, r²SCAN ground state with its core levels, 2 runs: 13 s (1 atom, 24×24×24 k-mesh) and 16 min (22 atoms, 7×7×7 k-mesh, spin-polarised) on 16 vCPUs (AMD EPYC).", "VASP, r²SCAN ΔSCF core-level binding energy from a ground state and a core-hole run, 3 runs: from 4.0 min (27 atoms, 4×4×4 k-mesh) to 3.0 h (88 atoms, 3×3×3 k-mesh, spin-polarised) on 16 vCPUs, summing to 3.2 h.", "Together these used 55 vCPU-hours.", "Its runs, timed or not, include those on its reference."]}}